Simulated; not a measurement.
{"formula": "Y2O3", "space_group": "Ia-3", "property": "a dopant's or impurity's charge states, levels and formation energy", "of": {"defect": "interstitial As"}, "series": ["Guests between the atoms in Y2O3 (Ia-3)", "As between the atoms in different crystals"], "results": {"r²SCAN": {"method": {"name": "r²SCAN supercell at one k-point, searched from several starting structures in PBEsol, corrected for its size, and set against HSE06's band edges, with the energies of the states that are stable or nearly so from a larger supercell of 160 atoms", "program": "VASP 6.6.1 for the supercells and the alignment of the band edges, and our DFT code for the host's permittivities, gap in HSE06 and competing phases, with our own scripts for the search, the relaxations and the size correction", "known_error": "As it's run here, against 10 measured levels of interstitials (all in Si or Ge), this method was 0.08 eV off on average, or 7% of the gap (18% at worst), where guessing mid-gap is 27% off. Any that it didn't find in the gap (2) count as at its edge. That passed our mark. The tests of the method as it's run here weren't blind: the calculation, and our rules for which values count, were refined after results on those cases had been seen, though nothing was fitted to them. Formation energies were checked only for 8 interstitial 3d metals in Si, and were 0.43 eV (16%) from measured ones on average, and mostly too low.", "formation_energies": "They are VASP's, all lowered by 0.02 eV, which is our DFT code's difference from it on single points at a charge of +1, each with its own elements. That is because VASP's PAW files here are lighter. At a charge of +5 the shifted energy still lies about 0.14 eV above our DFT code's."}, "values": {"host_band_gap_in_HSE06_eV": 5.65, "stable_charges": [5, 3, 1, -1, -3], "further_charges_may_be_stable": true, "transition_levels": [{"charges": "+5/+3", "above_valence_band_eV": 0.77, "below_conduction_band_eV": 4.88}, {"charges": "+3/+1", "above_valence_band_eV": 2.79, "below_conduction_band_eV": 2.86}, {"charges": "+1/-1", "above_valence_band_eV": 3.52, "below_conduction_band_eV": 2.13}, {"charges": "-1/-3", "above_valence_band_eV": 3.99, "below_conduction_band_eV": 1.66}], "formation_energy_with_fermi_level_at_valence_band_top_eV": {"+5": -5.5, "+4": -4.32, "+3": -3.96, "+2": -0.72, "+1": 1.63, "0": 5.57, "-1": 8.67, "-2": 12.75, "-3": 16.65}, "formation_energy_with_fermi_level_in_mid_gap_eV": 4.46, "growth_for_these_energies": {"favours_the_defect": "most", "chemical_potentials_from_elements_at_0_K_eV": {"As": 0.0}, "in_equilibrium_with": ["elemental As"]}, "capture_of_a_carrier": {"charge_before": -1, "captures": "hole", "zero_phonon_line_eV": 3.1, "relaxation_energy_eV": 1.49, "mean_phonon_energy_meV": null, "huang_rhys_factor": null, "classical_barrier_to_nonradiative_capture_eV": null, "emission_peak_if_radiative_eV": 1.61, "emission_width_at_300_K_eV": null}}, "bader_charges": {"method": "Bader's partition of r²SCAN's density in our DFT code, on VASP's structures and spins, in units of e. They are usually much smaller than formal charges.", "by_the_cell's_charge": {"+5": {"guest": 2.69, "nearest_neighbours": [{"element": "O", "count": 6, "mean_charge": -1.35, "in_the_perfect_crystal": -1.47}]}, "+3": {"guest": 1.62, "nearest_neighbours": [{"element": "O", "count": 3, "mean_charge": -1.35, "in_the_perfect_crystal": -1.47}]}, "+1": {"guest": 0.5, "nearest_neighbours": [{"element": "O", "count": 3, "mean_charge": -1.36, "in_the_perfect_crystal": -1.47}]}, "−1": {"guest": -0.73, "nearest_neighbours": [{"element": "O", "count": 1, "mean_charge": -1.36, "in_the_perfect_crystal": -1.47}]}, "−3": {"guest": -1.69, "nearest_neighbours": [{"element": "Y", "count": 4, "mean_charge": 2.08, "in_the_perfect_crystal": 2.21}, {"element": "O", "count": 2, "mean_charge": -1.45, "in_the_perfect_crystal": -1.47}]}}}, "second_code": {"method": "Our DFT code repeated the stable states in r²SCAN as single points on VASP's structures and spins, with its own PAW files and its own energies of the elements. It then searched each for a lower electronic state, with the spin free and the atoms held. The structures, the band edges, any change in a larger supercell and any hydrogen-like estimate are taken from the first calculation, so those aren't checked.", "levels_above_valence_band": {"(+5/+3)": {"VASP_eV": 0.77, "dft_eV": 0.81, "difference_as_percent_of_the_gap": 0.6}, "(+3/+1)": {"VASP_eV": 2.79, "dft_eV": 2.83, "difference_as_percent_of_the_gap": 0.6}, "(+1/−1)": {"VASP_eV": 3.52, "dft_eV": 3.5, "difference_as_percent_of_the_gap": -0.4}, "(−1/−3)": {"VASP_eV": 3.99, "dft_eV": 3.98, "difference_as_percent_of_the_gap": -0.2}}, "formation_energy_from_the_elements_in_mid_gap": {"VASP_eV": 4.47, "dft_eV": 4.46, "difference_as_percent": -0.4}, "search_by_charge": {"+5": "It found no state more than 0.05 eV lower.", "+3": "It found no state more than 0.05 eV lower.", "+1": "It found no state more than 0.05 eV lower.", "−1": "It found no state more than 0.05 eV lower.", "−3": "It found no state more than 0.05 eV lower."}}, "g0w0": {"method": "Our DFT code ran G₀W₀ from r²SCAN, without spin–orbit coupling, on the host's own cell, with a k-mesh of 2×2×2, and on the defect's closed shells, with the supercell's 80 sites and one k-point. A closed shell's quasiparticle gives the level with the atoms held, and our own code corrects that for the cell's size, taking its charge as a point. VASP's energy of the relaxation that follows is added where an electron leaves, and subtracted where one arrives. A level that takes several electrons at once is the mean of its steps. These levels weren't converged in the cell's size or checked against measurements, and a d or f level can depend strongly on the functional from which G₀W₀ starts.", "host's_gap_eV": 6.19, "levels": {"(+5/+3)": {"r²SCAN's_level_as_percent_of_HSE06's_gap": 14, "G₀W₀'s_level_above_its_valence_band_eV": 0.8, "as_percent_of_its_gap": 13, "steps": [{"from_charge": 5, "to_charge": 4, "G₀W₀'s_level_with_the_atoms_held_eV": 4.08, "r²SCAN's_relaxation_energy_eV": 2.13, "change_in_a_larger_supercell_eV": -0.42}, {"from_charge": 3, "to_charge": 4, "G₀W₀'s_level_with_the_atoms_held_eV": -0.54, "r²SCAN's_relaxation_energy_eV": 0.47, "change_in_a_larger_supercell_eV": 0.14}]}, "(+3/+1)": {"r²SCAN's_level_as_percent_of_HSE06's_gap": 49, "G₀W₀'s_level_above_its_valence_band_eV": 3.1, "as_percent_of_its_gap": 50, "steps": [{"from_charge": 3, "to_charge": 2, "G₀W₀'s_level_with_the_atoms_held_eV": 5.35, "r²SCAN's_relaxation_energy_eV": 1.69, "change_in_a_larger_supercell_eV": -0.01}, {"from_charge": 1, "to_charge": 2, "G₀W₀'s_level_with_the_atoms_held_eV": 1.47, "r²SCAN's_relaxation_energy_eV": 1.07, "change_in_a_larger_supercell_eV": 0.02}]}, "(+1/−1)": {"r²SCAN's_level_as_percent_of_HSE06's_gap": 62, "G₀W₀'s_level_above_its_valence_band_eV": 3.85, "as_percent_of_its_gap": 62, "steps": [{"from_charge": 1, "to_charge": 0, "G₀W₀'s_level_with_the_atoms_held_eV": 6.35, "r²SCAN's_relaxation_energy_eV": 1.87, "change_in_a_larger_supercell_eV": -0.08}, {"from_charge": -1, "to_charge": 0, "G₀W₀'s_level_with_the_atoms_held_eV": 1.76, "r²SCAN's_relaxation_energy_eV": 1.49, "change_in_a_larger_supercell_eV": 0.06}]}, "(−1/−3)": {"r²SCAN's_level_as_percent_of_HSE06's_gap": 71, "G₀W₀'s_level_above_its_valence_band_eV": 4.34, "as_percent_of_its_gap": 70, "steps": [{"from_charge": -1, "to_charge": -2, "G₀W₀'s_level_with_the_atoms_held_eV": 6.07, "r²SCAN's_relaxation_energy_eV": 1.48, "change_in_a_larger_supercell_eV": -0.12}, {"from_charge": -3, "to_charge": -2, "G₀W₀'s_level_with_the_atoms_held_eV": 3.38, "r²SCAN's_relaxation_energy_eV": 0.97, "change_in_a_larger_supercell_eV": -0.14}]}}}}, "HSE06": {"method": {"name": "HSE06 supercell at one k-point, with the atoms relaxed from where r²SCAN left them after a search in PBEsol, and corrected for its size, with r²SCAN's changes of energy in a larger supercell of 160 atoms", "program": "Our DFT code, after the semilocal runs in VASP 6.6.1, with our own scripts for the search, the relaxations and the size correction", "known_error": "As it's run here, against 9 measured levels of interstitials (all in Si or Ge), this method was 0.13 eV off on average, or 12% of the gap (28% at worst), where guessing mid-gap is 26% off. Any that it didn't find in the gap (2) count as at its edge. That missed our pass mark, since it lacked over a fifth of the levels. It gave no value for 1 more. The tests of the method as it's run here weren't blind: the calculation, and our rules for which values count, were refined after results on those cases had been seen, though nothing was fitted to them."}, "values": {"host_band_gap_eV": 5.65, "stable_charges": [5, 3, 1, -1, -3], "transition_levels": [{"charges": "+5/+3", "above_valence_band_eV": 1.04, "below_conduction_band_eV": 4.61}, {"charges": "+3/+1", "above_valence_band_eV": 2.9, "below_conduction_band_eV": 2.75}, {"charges": "+1/-1", "above_valence_band_eV": 3.51, "below_conduction_band_eV": 2.15}, {"charges": "-1/-3", "above_valence_band_eV": 4.03, "below_conduction_band_eV": 1.62}]}}, "DD-RSH-CAM": {"method": {"name": "DD-RSH-CAM supercell at one k-point, with the atoms relaxed from where r²SCAN left them after a search in PBEsol, and corrected for its size, with r²SCAN's changes of energy in a larger supercell of 160 atoms", "program": "Our DFT code, after the semilocal runs in VASP 6.6.1, with our own scripts for the search, the relaxations and the size correction", "known_error": "As it's run here, against 9 measured levels of interstitials (all in Si or Ge), this method was 0.23 eV off on average, or 20% of the gap (54% at worst), and mostly too high, where guessing mid-gap is 26% off. Any that it didn't find in the gap (2) count as at its edge. That missed our pass mark, since it lacked over a fifth of the levels. It gave no value for 1 more. The tests of the method as it's run here weren't blind: the calculation, and our rules for which values count, were refined after results on those cases had been seen, though nothing was fitted to them."}, "values": {"host_band_gap_eV": 7.08, "stable_charges": [5, 3, 1, -1, -3], "transition_levels": [{"charges": "+5/+3", "above_valence_band_eV": 2.33, "below_conduction_band_eV": 4.75}, {"charges": "+3/+1", "above_valence_band_eV": 4.12, "below_conduction_band_eV": 2.96}, {"charges": "+1/-1", "above_valence_band_eV": 4.42, "below_conduction_band_eV": 2.66}, {"charges": "-1/-3", "above_valence_band_eV": 5.09, "below_conduction_band_eV": 1.99}]}}}, "agreement": "The functionals r²SCAN, HSE06 and DD-RSH-CAM agree that this defect can turn positive (a donor level) or negative (an acceptor level), and that it is stable at a charge of +5, +3, +1, −1 and −3. A level counts here however deep it is, and needn't dope the crystal. Further charges may be stable in r²SCAN. Of the levels that can be compared, (+5/+3) differs most: r²SCAN, HSE06 and DD-RSH-CAM put it 14%, 18% and 33% of the way up their gaps, and differ by 19% of the gap. These results aren't independent: the hybrids start from r²SCAN's structures and spins, or from each other's, and try no other charge, and r²SCAN takes HSE06's band edges.", "formation_energy_from_the_elements_in_mid_gap": {"about": "The guest comes from its element at 0 K, and any atom that it replaces returns to its own, so no compound limits their chemical potentials. The Fermi level is in the middle of HSE06's gap, and each method has its own lowest charge there. The elements have r²SCAN's structures and magnetic orders in each method, but for weak moments and moves worth under 0.05 eV, and any change that r²SCAN found in a larger supercell is added in each. Unless it's noted otherwise, the r²SCAN and rev-vdW-DF2 values are VASP's, shifted by our DFT code's difference from it on single points in r²SCAN. The HSE06 value comes from the same code and supercells as its levels, with no dispersion forces. The rev-vdW-DF2 value comes from single points in VASP on r²SCAN's structures and spins, at each charge within 0.5 eV of the lowest in r²SCAN. HSE06's and rev-vdW-DF2's formation energies haven't been checked against measurements. The charge in mid-gap is +1 in r²SCAN, +3 in HSE06, +1 in rev-vdW-DF2.", "r²SCAN": {"program": "VASP, shifted towards our DFT code", "charge": 1, "energy_eV": 4.46}, "HSE06": {"program": "our DFT code", "charge": 3, "energy_eV": 4.37, "by_charge_with_fermi_level_at_valence_band_top_eV": {"+5": -6.19, "+3": -4.11, "+1": 1.69, "−1": 8.7, "−3": 16.77}}, "rev-vdW-DF2": {"program": "VASP, shifted towards our DFT code", "charge": 1, "energy_eV": 4.06}, "agreement": {"on_the_sign": "they agree", "spread_eV": 0.4, "spread_as_percent_of_the_mean_size": 9}}, "explaining_quantities": {"about": "These are for the first supercell, and the charges that came out stable, except those whose energy is only an estimate. Each functional relaxes from the last one's structure, and stops once it's predicted to gain under 8 meV more (16 in r²SCAN, after its first step), so distances may be a few hundredths of an Å off its own minimum, or still the last one's. One k-point can split bonds that should be equal, by as much as 6% for a soft centre in a narrow gap, and so a splitting of that size doesn't show a real distortion. A guest's move off its site may be false too. Orbitals are Kohn–Sham ones at the supercell's one k-point, which misses the band edges, and count from that functional's own valence-band top with no correction for the cell's charge, so they aren't transition levels. The nearest atoms needn't all be bonded.", "host_band_edges_on_r²SCAN's_structure_with_the_mean_potentials_aligned": {"r²SCAN": {"valence_band_top_eV": 0.0, "conduction_band_bottom_eV": 4.67}, "HSE06": {"valence_band_top_eV": -0.74, "conduction_band_bottom_eV": 4.92}}, "host_static_permittivity_in_r²SCAN_principal_values": [12.8, 12.8, 12.8], "r²SCAN": {"moments_and_shares": "within VASP's atomic spheres", "by_charge": {"+5": {"nearest_atoms_Å": {"O": [1.87, 1.87, 1.88, 1.88, 1.88, 1.88]}, "largest_move_of_a_host_atom_Å": 0.55, "the_cell's_moment_μB": 0, "highest_filled_orbital": {"eV": -0.18, "percent_on_the_guest": 0}, "lowest_empty_orbital": {"eV": 3.53, "percent_on_the_guest": 28}}, "+3": {"nearest_atoms_Å": {"O": [1.81, 1.81, 1.81], "Y": [2.77]}, "largest_move_of_a_host_atom_Å": 0.95, "the_cell's_moment_μB": 0, "highest_filled_orbital": {"eV": 0.13, "percent_on_the_guest": 14}, "lowest_empty_orbital": {"eV": 4.41, "percent_on_the_guest": 8}}, "+1": {"no_atom_moved_in_this_functional": true, "nearest_atoms_Å": {"O": [2.1, 2.1, 2.12], "Y": [2.69]}, "largest_move_of_a_host_atom_Å": 1.46, "the_cell's_moment_μB": 0, "highest_filled_orbital": {"eV": 1.56, "percent_on_the_guest": 37}, "lowest_empty_orbital": {"eV": 4.89, "percent_on_the_guest": 29}}, "-1": {"nearest_atoms_Å": {"O": [1.98, 2.6], "Y": [2.64, 2.79]}, "largest_move_of_a_host_atom_Å": 2.51, "the_cell's_moment_μB": 0, "highest_filled_orbital": {"eV": 1.31, "percent_on_the_guest": 36}, "lowest_empty_orbital": {"eV": 4.08, "percent_on_the_guest": 25}}, "-3": {"nearest_atoms_Å": {"Y": [2.52, 2.58, 2.63, 3.03], "O": [2.72, 2.89, 3.13]}, "largest_move_of_a_host_atom_Å": 2.87, "the_cell's_moment_μB": 0, "highest_filled_orbital": {"eV": 2.37, "percent_on_the_guest": 34}, "lowest_empty_orbital": {"eV": 5.0, "percent_on_the_guest": 0}}}}, "HSE06": {"moments_and_shares": "Hirshfeld's and Voronoi's, in our DFT code", "by_charge": {"+5": {"nearest_atoms_Å": {"O": [1.86, 1.86, 1.86, 1.86, 1.86, 1.86]}, "largest_move_of_a_host_atom_Å": 0.57, "the_cell's_moment_μB": 0, "highest_filled_orbital": {"eV": -0.19, "percent_on_the_guest": 0}, "lowest_empty_orbital": {"eV": 4.92, "percent_on_the_guest": 15}}, "+3": {"nearest_atoms_Å": {"O": [1.78, 1.78, 1.78], "Y": [2.77]}, "largest_move_of_a_host_atom_Å": 0.95, "the_cell's_moment_μB": 0, "highest_filled_orbital": {"eV": 0.3, "percent_on_the_guest": 20}, "lowest_empty_orbital": {"eV": 5.54, "percent_on_the_guest": 4}}, "+1": {"nearest_atoms_Å": {"O": [2.08, 2.09, 2.1], "Y": [2.68]}, "largest_move_of_a_host_atom_Å": 1.47, "the_cell's_moment_μB": 0, "highest_filled_orbital": {"eV": 1.86, "percent_on_the_guest": 47}, "lowest_empty_orbital": {"eV": 6.03, "percent_on_the_guest": 26}}, "-1": {"nearest_atoms_Å": {"O": [1.95, 2.6], "Y": [2.64, 2.79]}, "largest_move_of_a_host_atom_Å": 2.51, "the_cell's_moment_μB": 0, "highest_filled_orbital": {"eV": 1.66, "percent_on_the_guest": 48}, "lowest_empty_orbital": {"eV": 5.29, "percent_on_the_guest": 30}}, "-3": {"nearest_atoms_Å": {"Y": [2.52, 2.58, 2.62, 3.02], "O": [2.73, 2.9, 3.13]}, "largest_move_of_a_host_atom_Å": 2.88, "the_cell's_moment_μB": 0, "highest_filled_orbital": {"eV": 2.67, "percent_on_the_guest": 48}, "lowest_empty_orbital": {"eV": 6.02, "percent_on_the_guest": 1}}}}, "DD-RSH-CAM": {"moments_and_shares": "Hirshfeld's and Voronoi's, in our DFT code", "by_charge": {"+5": {"nearest_atoms_Å": {"O": [1.83, 1.83, 1.83, 1.83, 1.83, 1.83]}, "largest_move_of_a_host_atom_Å": 0.6, "the_cell's_moment_μB": 0, "highest_filled_orbital": {"eV": -0.2, "percent_on_the_guest": 0}, "lowest_empty_orbital": {"eV": 6.68, "percent_on_the_guest": 8}}, "+3": {"nearest_atoms_Å": {"O": [1.76, 1.76, 1.76], "Y": [2.74]}, "largest_move_of_a_host_atom_Å": 0.94, "the_cell's_moment_μB": 0, "highest_filled_orbital": {"eV": 0.57, "percent_on_the_guest": 25}, "lowest_empty_orbital": {"eV": 7.07, "percent_on_the_guest": 3}}, "+1": {"nearest_atoms_Å": {"O": [2.08, 2.08, 2.1], "Y": [2.68]}, "largest_move_of_a_host_atom_Å": 1.47, "the_cell's_moment_μB": 0, "highest_filled_orbital": {"eV": 2.18, "percent_on_the_guest": 49}, "lowest_empty_orbital": {"eV": 7.57, "percent_on_the_guest": 23}}, "-1": {"nearest_atoms_Å": {"O": [1.91, 2.66], "Y": [2.64, 2.82]}, "largest_move_of_a_host_atom_Å": 2.53, "the_cell's_moment_μB": 0, "highest_filled_orbital": {"eV": 2.11, "percent_on_the_guest": 51}, "lowest_empty_orbital": {"eV": 6.88, "percent_on_the_guest": 28}}, "-3": {"nearest_atoms_Å": {"Y": [2.52, 2.6, 2.62, 3.04], "O": [2.73, 2.89, 3.13]}, "largest_move_of_a_host_atom_Å": 2.88, "the_cell's_moment_μB": 0, "highest_filled_orbital": {"eV": 3.15, "percent_on_the_guest": 50}, "lowest_empty_orbital": {"eV": 7.49, "percent_on_the_guest": 1}}}}}, "structure": {"host": {"relaxed_in": "r²SCAN", "relaxed_by": "our DFT code", "cell": {"a": 10.609}, "sites": [["Y", "8a", 0, 0, 0], ["Y", "24d", 0.2826, 0, 0.25], ["O", "48e", 0.0983, 0.1408, 0.6299]], "starting_structure": "a measured one from the Crystallography Open Database"}, "defect_in_r²SCAN": {"supercell_vectors_Å": [[0.0, 0.0, -10.609], [0.0, 10.609, 0.0], [10.609, 0.0, 0.0]], "the_16_nearest_atoms_from_the_guest_by_charge_Å": {"+5": [["O", 1.16, -1.28, -0.73], ["O", -1.28, -0.73, -1.16], ["O", 0.74, 1.16, -1.28], ["O", 1.28, 0.74, 1.16], ["O", -1.16, 1.28, 0.74], ["O", -0.74, -1.16, 1.28], ["Y", -0.25, -2.95, -0.02], ["Y", -0.02, 0.25, 2.95], ["Y", 0.25, 2.95, 0.02], ["Y", 0.02, -0.25, -2.95], ["Y", -2.95, -0.02, 0.25], ["Y", 2.95, 0.02, -0.25], ["O", -3.79, 1.15, -1.32], ["O", 1.32, -3.79, 1.15], ["O", 3.8, -1.15, 1.32], ["O", 1.15, -1.32, 3.8]], "+3": [["O", -0.19, 0.14, -1.79], ["O", -0.14, -1.79, 0.18], ["O", 1.8, 0.18, 0.14], ["Y", 1.59, -1.61, -1.6], ["O", 0.04, 2.82, 0.34], ["O", -0.34, -0.06, 2.83], ["Y", 1.01, 1.69, 2.06], ["O", -2.83, 0.33, -0.05], ["Y", -1.71, 2.05, -1.02], ["Y", -2.06, -1.03, 1.69], ["O", 2.53, 0.02, -2.66], ["O", 2.65, -2.55, 0.03], ["O", -0.04, -2.66, -2.54], ["Y", 1.1, 1.63, -3.37], ["Y", 3.36, -1.11, 1.64], ["Y", -1.65, -3.38, -1.11]], "+1": [["O", 0.68, -1.79, 0.85], ["O", 0.86, 0.69, -1.79], ["O", -1.81, 0.85, 0.7], ["Y", -1.56, -1.56, -1.55], ["Y", 1.93, 2.29, -0.64], ["Y", 2.29, -0.65, 1.94], ["Y", -0.66, 1.93, 2.3], ["O", -2.19, 0.38, -2.31], ["O", 0.38, -2.31, -2.18], ["O", -2.32, -2.19, 0.39], ["O", 3.19, 0.67, 0.31], ["O", 0.3, 3.19, 0.68], ["O", 0.67, 0.3, 3.2], ["Y", -0.72, 1.96, -3.01], ["Y", 1.96, -3.02, -0.71], ["Y", -3.02, -0.72, 1.97]], "-1": [["O", 0.81, -1.23, -1.32], ["O", -1.79, 1.21, 1.43], ["Y", 2.61, -0.27, -0.27], ["Y", -0.84, -0.38, 2.63], ["Y", -0.88, 2.67, -0.04], ["Y", -0.79, -0.11, -2.81], ["O", -1.98, 1.54, -1.57], ["O", -1.94, -1.88, 1.23], ["Y", -0.8, -2.84, -0.47], ["Y", -3.11, -0.09, -0.11], ["O", -2.2, -1.59, -1.84], ["O", 3.32, 1.33, 1.05], ["Y", 1.91, 2.14, 2.5], ["O", 3.18, -1.59, 1.41], ["O", 3.2, 1.16, -1.86], ["O", 0.71, 3.64, 1.34]], "-3": [["Y", 2.28, -0.76, -0.75], ["Y", -1.25, 2.25, -0.28], ["Y", -1.21, -0.62, 2.25], ["O", 0.5, -1.86, -1.92], ["O", -2.43, 0.9, 1.28], ["Y", 1.53, 1.66, 2.02], ["O", -2.28, 1.09, -1.85], ["Y", -0.97, -0.51, -3.01], ["O", 3.02, 0.88, 0.62], ["O", -2.23, -2.17, 0.82], ["Y", -1.02, -3.11, -0.84], ["Y", -3.44, -0.44, -0.41], ["O", 0.36, 3.34, 1.04], ["O", -0.02, 0.88, 3.5], ["O", 2.88, -2.03, 1.0], ["O", -0.04, 3.26, -1.84]]}}}, "notes": {"on all the methods": ["Charges from +5 to −3 were calculated, in a supercell of 80 atoms whose images lie 10.6 Å apart. There, at one mean-value k-point, away from Γ, VASP relaxed 159 defect structures with PBEsol, and then, with r²SCAN, the best at each charge that the defect held. A relaxation stops, often at its first step in the second functional, once it is predicted to gain under 4 meV more in the first or 8 meV in the second (16 after its first step), and that gain is counted. One that runs out of steps may have up to 50 meV left. The size correction (after Kumagai and Oba) uses a static permittivity of 12.8. Of the structures in PBEsol, 96 began from random places, at charges of +5, +3, +2, +1, 0, −1, −2 and −3. Where PBEsol left other forms near the best there, the lowest few were relaxed in r²SCAN too. Last, 22 in PBEsol began from the best structure of a nearby charge. That stage, with its finds carried to nearby charges, lowered the first supercell's own state by 0.20 eV at −1, 1.49 eV at −2 and 1.99 eV at −3.", "Only its likeliest places and some random ones were calculated, so a lower one may have been missed.", "A guest that takes a host atom's site, and leaves that atom between the others, can count as this defect too, but the search often misses such forms. The values aren't compared with those of the two as separate defects, which may cost less.", "Only the nearest neighbours are listed, so longer bonds may be left out.", "Every value leaves out spin–orbit coupling, which in r²SCAN hardly changes the host's gap.", "The host was relaxed with its symmetry kept. On a coarser k-mesh that both codes took, VASP's gap with the supercell's PAW files differs from our DFT code's in HSE06 by −0.007 eV (−0.1%), and in DD-RSH-CAM by −0.018 eV (−0.3%).", "DD-RSH-CAM's share of exact exchange comes from the electronic permittivity in r²SCAN, and wasn't made self-consistent. Fitted to the screening in the random-phase approximation on r²SCAN's bands, its inverse range is 1.37 Å⁻¹.", "The search can still miss a lower structure. In 91 settled defects of a random sample, twelve further random starting structures at each charge that they held lowered the least energy at some Fermi level by over 0.1 eV in 11, in r²SCAN's first supercell. The median of those falls was 0.4 eV (17% of the gap), and the largest 1.9 eV. Counting unstable charges too, 27 of 424 states fell by over 0.1 eV. This record's values include no such further random structures.", "At a charge of −1, the stage with random starts replaced the search's earlier state, for a gain of under 0.5 eV. That earlier state didn't go on to any larger supercell or hybrid, where it could be the lower. ", "To scale any error here, 0.1 eV is 1.8% of this crystal's gap in HSE06. The tests and other runs of ours that the methods' notes cite mostly used earlier builds of the programs."], "on r²SCAN": ["Aligned by the mean electrostatic potential, HSE06's valence-band top lies 0.74 eV below r²SCAN's, and its conduction-band bottom 0.24 eV above r²SCAN's, whose gap is 4.67 eV with the supercell's settings. Unless it is said below, a deep level stays put while those edges move, so its depth changes by that edge's shift.", "With r²SCAN, VASP also relaxed the states that are stable or nearly so in a larger supercell, of 160 atoms whose images lie 15.0 Å apart, and corrected them likewise. That changed their energies by +0.33 eV at +5, −0.10 eV at +4, +0.04 eV at +3, +0.03 eV at +2, +0.05 eV at +1, −0.03 eV at 0, +0.03 eV at −1, −0.10 eV at −2 and −0.23 eV at −3. The results include those changes, while the structures and the relaxation that follows a capture are the first cell's. Any other charge takes the change of the nearest one that was repeated. Counting from the valence-band top, the first cell alone gave (+5/+3) at 0.91 eV; (+3/+1) at 2.79 eV; (+1/−1) at 3.53 eV; (−1/−3) at 4.12 eV. A still larger cell might move (+5/+3) and (−1/−3) by up to as much again, either way.", "The level (+5/+3) takes more than one electron at once (negative U), and there the charge +4 lies 0.41 eV higher. The level (+3/+1) takes more than one electron at once (negative U), and there the charge +2 lies 0.45 eV higher. The level (+1/−1) takes more than one electron at once (negative U), and there the charge 0 lies 0.42 eV higher. The level (−1/−3) takes more than one electron at once, but there the charge −2 lies 0.08 eV higher, so near that a negative U isn't shown.", "At a charge of −3, it has 4 Y at 2.52 to 3.03 Å and 2 O at 2.72 to 2.89 Å, and 2 O atoms have moved 2.4 to 2.9 Å away from it. At a charge of −1, it has 1 O at 1.98 Å, and 2 O atoms have moved 2.3 to 2.5 Å off their sites. At a charge of +1, it has 3 O at 2.11 Å, and one Y atom has moved 1.5 Å away from it. At a charge of +3, it has 3 O at 1.81 Å, and one Y atom has moved 0.9 Å away from it. At a charge of +5, it has 6 O at 1.88 Å.", "At a charge of −1 the defect can capture a hole from the valence-band top, which frees 3.10 eV. The atoms then rearrange, by 15.1 amu^½ Å in mass-weighted distance, and give 1.49 eV to phonons, so the emission peaks at 1.61 eV. Of that relaxation, 0.33 eV is the correction for the cell's size, mostly for the ions' polarisation beyond it. The motion and its forces are only those within the cell. An atom moves by 1.5 Å or more, even to the nearest copy of the final structure. Any error in HSE06's gap passes into these energies. So this capture's relaxation probably includes a step from one well to another, which one pair of parabolas doesn't describe, and no phonon energy, Huang–Rhys factor, barrier or width is given. This capture is at the level (0/−1), 3.10 eV above the valence-band top and 2.56 eV below the conduction-band bottom. That isn't among the levels above, since the state at a charge of 0 misses being stable by 0.42 eV where it comes nearest. In that state, with one unpaired electron and 84% of the atoms' spin on one As, one Y and two O, it has 2 O at 1.95 Å. The hole is taken from its band's edge, though by this method it first traps itself in this crystal, by 0.51 eV, which would lower the zero-phonon line by as much. In our tests of an earlier version of this method in GaN, emission peaks were 0.15 to 0.9 eV too low, or 4 to 26% of its gap.", "At a charge of +5 the correction for the cell's size is 4.0 eV. It takes the charge as a point, and hasn't been tested here at so high a charge, so what rests on that state is less sure than usual.", "With the Fermi level less than 1.32 eV above the valence-band top, or less than 0.10 eV below the conduction-band bottom, its energy is below zero, so it would form until it had pushed the Fermi level back.", "The size correction reaches 4.0 eV in the first supercell, so the energy at a charge of +5, +4 and +3 is less sure. HSE06 often makes so wide a gap too narrow, by a few tenths of an eV or, in the widest, by over 2 eV, so levels may lie further from one edge or both than is given, and one just inside the true gap may be missed. The edges' error also passes into the formation energies of charged states, and of those with a shallow or localised carrier.", "The chemical potentials rest on energies at 0 K in r²SCAN, by our DFT code, of the elements, the host and any competing phases, each relaxed within its symmetry and searched for lower magnetic states in small cells. Those phases were picked from lists of known and predicted crystals by earlier calculations and learned potentials' estimates, so one may have been missed. Unmeasured cells that seem to be only the host with a little of the guest weren't counted."], "on HSE06": ["Our DFT code then relaxed the perfect cell and nine of the defect's structures in HSE06, on the same lattice. The perfect cell's atoms hardly moved. The valence-band top and the gap of 5.65 eV are HSE06's by our DFT code for the crystal's own cell, whose atoms were relaxed likewise, but on a k-mesh and with its symmetry kept. That hardly changed the gap.", "At each structure's end our DFT code searched for a lower electronic state, with the net spin free. The atoms were held in that search, so it can miss a state that is lower only once they have moved. For the states that count it found none more than 0.03 eV lower.", "With r²SCAN, VASP also relaxed the states that are stable or nearly so in a larger supercell, of 160 atoms whose images lie 15.0 Å apart, and corrected them likewise. That changed their energies by +0.33 eV at +5, −0.10 eV at +4, +0.04 eV at +3, +0.03 eV at +2, +0.05 eV at +1, −0.03 eV at 0, +0.03 eV at −1, −0.10 eV at −2 and −0.23 eV at −3. HSE06 wasn't run in that cell, and its energies at those charges are given the same changes. A still larger cell might move a level by up to as much again, either way. Any other charge takes the change of the nearest one that was repeated.", "As the Fermi level rises through the gap, the defect's charge goes from +5 to +3, then +1, then −1, then −3. (+5/+3) lies 1.04 eV above the valence-band top and 4.61 eV below the conduction-band bottom. It takes more than one electron at once (negative U), and there the charge +4 lies 0.83 eV higher. (+3/+1) lies 2.90 eV above the valence-band top and 2.75 eV below the conduction-band bottom. It takes more than one electron at once (negative U), and there the charge +2 lies 0.60 eV higher. (+1/−1) lies 3.51 eV above the valence-band top and 2.15 eV below the conduction-band bottom. It takes more than one electron at once (negative U), and there the charge 0 lies 0.41 eV higher. (−1/−3) lies 4.03 eV above the valence-band top and 1.62 eV below the conduction-band bottom. It takes more than one electron at once (negative U), and there the charge −2 lies 0.17 eV higher.", "Counting from the valence-band top, the study from r²SCAN's energies, in the same gap, has (+5/+3) at 0.77 eV; (+3/+1) at 2.79 eV; (+1/−1) at 3.52 eV; (−1/−3) at 3.99 eV.", "At a charge of −3, it has 4 Y at 2.52 to 3.02 Å and 2 O at 2.73 to 2.90 Å, and 2 O atoms have moved 2.4 to 2.9 Å away from it. At a charge of −1, it has 1 O at 1.95 Å, and 2 O atoms have moved 2.3 to 2.5 Å off their sites. At a charge of +1, it has 3 O at 2.09 Å, and one Y atom has moved 1.5 Å away from it. At a charge of +3, it has 3 O at 1.78 Å, and one Y atom has moved 1.0 Å away from it. At a charge of +5, it has 6 O at 1.86 Å.", "The defect's own relaxation in HSE06 gained 0.05 eV at +5, 0.06 eV at +4, 0.04 eV at +3, 0.02 eV at +2, 0.01 eV at +1, 0.01 eV at 0, 0.03 eV at −1, 0.02 eV at −2 and 0.02 eV at −3.", "The following capture's numbers are only for information, and aren't settled, since one of its two states isn't counted as stable. At a charge of −1 the defect can capture a hole from the valence-band top, which frees 3.10 eV. The atoms then rearrange, by 15.0 amu^½ Å in mass-weighted distance, and give 1.59 eV to phonons, so the emission peaks at 1.51 eV. Of that relaxation, 0.34 eV is the correction for the cell's size, mostly for the ions' polarisation beyond it. The motion and its forces are only those within the cell. An atom moves by 1.5 Å or more, even to the nearest copy of the final structure. Any error in HSE06's gap passes into these energies. So this capture's relaxation probably includes a step from one well to another, which one pair of parabolas doesn't describe, and no phonon energy, Huang–Rhys factor, barrier or width is given. This capture is at the level (0/−1), 3.10 eV above the valence-band top and 2.56 eV below the conduction-band bottom. That isn't among the levels above, since the state at a charge of 0 misses being stable by 0.41 eV where it comes nearest. In that state, with one unpaired electron and 53% of the atoms' spin on one As and one Y, it has 2 O at 1.94 Å.", "At a charge of +5 the correction for the cell's size is 3.0 eV. It takes the charge as a point, and hasn't been tested here at so high a charge, so what rests on that state is less sure than usual.", "HSE06 often makes so wide a gap too narrow, by a few tenths of an eV or, in the widest, by over 2 eV, so levels may lie further from one edge or both than is given, and one just inside the true gap may be missed."], "on DD-RSH-CAM": ["Our DFT code then relaxed the perfect cell and nine of the defect's structures in DD-RSH-CAM, on the same lattice. The perfect cell's atoms moved by up to 0.01 Å, which gained 0.03 eV, and the defect's structures were given the same moves beforehand. The valence-band top and the gap of 7.08 eV are DD-RSH-CAM's by our DFT code for the crystal's own cell, whose atoms were relaxed likewise, but on a k-mesh and with its symmetry kept. That hardly changed the gap. DD-RSH-CAM's share of exact exchange falls from 100% at short range to 27% at long range, which is the inverse of the crystal's electronic permittivity, and is half way between at 0.3 Å.", "At each structure's end our DFT code searched for a lower electronic state, with the net spin free. The atoms were held in that search, so it can miss a state that is lower only once they have moved. For the states that count it found none more than 0.03 eV lower.", "With r²SCAN, VASP also relaxed the states that are stable or nearly so in a larger supercell, of 160 atoms whose images lie 15.0 Å apart, and corrected them likewise. That changed their energies by +0.33 eV at +5, −0.10 eV at +4, +0.04 eV at +3, +0.03 eV at +2, +0.05 eV at +1, −0.03 eV at 0, +0.03 eV at −1, −0.10 eV at −2 and −0.23 eV at −3. DD-RSH-CAM wasn't run in that cell, and its energies at those charges are given the same changes. A still larger cell might move a level by up to as much again, either way. Any other charge takes the change of the nearest one that was repeated.", "As the Fermi level rises through the gap, the defect's charge goes from +5 to +3, then +1, then −1, then −3. (+5/+3) lies 2.33 eV above the valence-band top and 4.75 eV below the conduction-band bottom. It takes more than one electron at once (negative U), and there the charge +4 lies 1.14 eV higher. (+3/+1) lies 4.12 eV above the valence-band top and 2.96 eV below the conduction-band bottom. It takes more than one electron at once (negative U), and there the charge +2 lies 0.71 eV higher. (+1/−1) lies 4.42 eV above the valence-band top and 2.66 eV below the conduction-band bottom. It takes more than one electron at once (negative U), and there the charge 0 lies 0.29 eV higher. (−1/−3) lies 5.09 eV above the valence-band top and 1.99 eV below the conduction-band bottom. It takes more than one electron at once (negative U), and there the charge −2 lies 0.19 eV higher.", "Counting from the valence-band top, the study from r²SCAN's energies, in HSE06's gap of 5.7 eV, has (+5/+3) at 0.77 eV; (+3/+1) at 2.79 eV; (+1/−1) at 3.52 eV; (−1/−3) at 3.99 eV. That puts (+5/+3) 4.88 eV, (+3/+1) 2.86 eV, (+1/−1) 2.13 eV and (−1/−3) 1.66 eV below HSE06's conduction-band bottom.", "At a charge of −3, it has 4 Y at 2.52 to 3.04 Å and 2 O at 2.73 to 2.89 Å, and 2 O atoms have moved 2.4 to 2.9 Å away from it. At a charge of −1, it has 1 O at 1.91 Å, and 2 O atoms have moved 2.3 to 2.5 Å off their sites. At a charge of +1, it has 3 O at 2.09 Å, and one Y atom has moved 1.5 Å away from it. At a charge of +3, it has 3 O at 1.76 Å, and one Y atom has moved 0.9 Å away from it. At a charge of +5, it has 6 O at 1.83 Å.", "The defect's own relaxation in DD-RSH-CAM gained 0.22 eV at +5, 0.21 eV at +4, 0.15 eV at +3, 0.08 eV at +2, 0.03 eV at +1, 0.05 eV at 0, 0.09 eV at −1, 0.06 eV at −2 and 0.05 eV at −3.", "The following capture's numbers are only for information, and aren't settled, since one of its two states isn't counted as stable. At a charge of −1 the defect can capture a hole from the valence-band top, which frees 4.13 eV. The atoms then rearrange, by 15.0 amu^½ Å in mass-weighted distance, and give 1.67 eV to phonons, so the emission peaks at 2.45 eV. Of that relaxation, 0.35 eV is the correction for the cell's size, mostly for the ions' polarisation beyond it. The motion and its forces are only those within the cell. An atom moves by 1.5 Å or more, even to the nearest copy of the final structure. Any error in DD-RSH-CAM's gap passes into these energies. So this capture's relaxation probably includes a step from one well to another, which one pair of parabolas doesn't describe, and no phonon energy, Huang–Rhys factor, barrier or width is given. This capture is at the level (0/−1), 4.13 eV above the valence-band top and 2.96 eV below the conduction-band bottom. That isn't among the levels above, since the state at a charge of 0 misses being stable by 0.29 eV where it comes nearest. In that state, with one unpaired electron and 54% of the atoms' spin on one As and one Y, it has 2 O at 1.91 Å.", "At a charge of +5 the correction for the cell's size is 3.0 eV. It takes the charge as a point, and hasn't been tested here at so high a charge, so what rests on that state is less sure than usual.", "In our tests on oxides of Zn, Cd or main-group metals, DD-RSH-CAM's gap was usually wider than the measured one, in nine of them by 0.7 eV on average. So this gap may be too wide, and levels may lie nearer one edge or both than is given."]}, "run_times": ["HSE06 single point, with a search for lower states, in our DFT code, 2 runs (80 to 81 atoms): 388 to 3,042 s each on 8 vCPUs (AMD EPYC, Intel Xeon).", "HSE06 relaxation, with a search for lower states, in our DFT code, 10 runs (80 to 81 atoms): 232 to 3,811 s each on 8 vCPUs (AMD EPYC, Intel Xeon).", "HSE06 band edges of the host in our DFT code (40 atoms): 54 s on 16 vCPUs (AMD EPYC).", "HSE06 relaxation of the host's own cell in our DFT code (40 atoms): 318 s on 8 vCPUs (Intel Xeon).", "HSE06 band edges of the host in our DFT code (40 atoms): 151 s on 8 vCPUs (Intel Xeon).", "DD-RSH-CAM single point, with a search for lower states, in our DFT code, 2 runs (80 to 81 atoms): 528 to 3,673 s each on 8 vCPUs (AMD EPYC, Intel Xeon).", "DD-RSH-CAM relaxation, with a search for lower states, in our DFT code, 10 runs (80 to 81 atoms): 414 to 4,730 s each on 8 vCPUs (AMD EPYC, Intel Xeon).", "DD-RSH-CAM band edges of the host in our DFT code (40 atoms): 93 s on 16 vCPUs (AMD EPYC).", "DD-RSH-CAM relaxation of the host's own cell in our DFT code (40 atoms): 278 s on 8 vCPUs (AMD EPYC).", "DD-RSH-CAM band edges of the host in our DFT code (40 atoms): 675 s on 8 vCPUs (Intel Xeon).", "HSE06 single point of a reference in our DFT code (2 atoms): 57 s on 8 vCPUs (AMD EPYC).", "r²SCAN single point, with a search for lower states, in our DFT code, 6 runs (80 to 81 atoms): 51 to 196 s each on 8 vCPUs (AMD EPYC, Intel Xeon).", "r²SCAN single point of a reference in our DFT code (2 atoms): 6 s on 8 vCPUs (AMD EPYC).", "G₀W₀ of the host in our DFT code (40 atoms): 73 s on 16 vCPUs (Intel Xeon).", "G₀W₀ of a doped supercell in our DFT code, 5 runs (81 atoms): 100 to 588 s each on 16 vCPUs (AMD EPYC, Intel Xeon)."]}